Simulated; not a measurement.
{"formula": "Pt6Zn5Ge", "space_group": "Immm", "property": "optical response and colour of a metal", "method": {"name": "r²SCAN", "program": "dft", "known_error": "In our tests on 21 metals, its reflectance near 633 nm missed the measured one by 4 percentage points in the median, but by 19 to 28 in copper, TiN and AuAl₂, and in an earlier test by 38 in VN."}, "notes": ["The spectrum is that of independent particles, without local fields or spin–orbit coupling. The free electrons' damping isn't calculated, but taken as 0.1 eV. The transitions between bands are smeared by 0.1 eV, and their lifetimes, which would smooth peaks and dips, are left out.", "A reflectance is a flat surface's at normal incidence, and the colour is that of its mirror reflection in daylight. They and ε are means over polarisations. The film is free-standing and has that mean ε, and the sunlight is AM1.5G. The sphere is far smaller than the wavelength, and a value for a range is a mean over photon energy.", "The lowest plasmon is taken as the first energy at which ε₁ rises through zero with an ε₂ under 2, or under 5 if that zero is sharp. The strongest peak of energy loss can lie far higher. Over 8 eV ε₁ often grazes zero, so the plasmon can be many eV wide, and another zero could have counted. Its energy hasn't been tested against measurement."], "values": {"unscreened_plasma_energy_of_free_electrons_eV": 6.75, "least_unscreened_plasma_energy_over_polarisations_eV": 5.34, "polarisation_of_plasmon_and_onset": "along a", "lowest_plasmon_eV": 18.45, "interband_onset_eV": null, "reflectance_percent": {"450 nm": 45, "550 nm": 54, "633 nm": 62, "650 nm": 64}, "permittivity_at_633_nm": {"ε1": -6.5, "ε2": 10}, "interband_ε2": {"0.5 eV": 70, "0.75 eV": 31, "1 eV": 17, "1.25 eV": 12, "1.5 eV": 11, "2 eV": 9.8, "3 eV": 10, "5 eV": 6.9}, "plasmonic_quality_−ε1/ε2_at_633_nm": 0.62, "colour_CIELAB": {"L*": 79, "a*": 3, "b*": 10, "C*": 10}, "sunlight_absorbed_by_an_opaque_piece_percent": 32, "daylight_through_a_10_nm_film_percent": 39, "width_of_hyperbolic_range_eV": 0.0, "absorption_of_a_small_sphere_in_water_um2_per_um3": {"400 to 700 nm": 23, "700 to 1350 nm": 4.6}, "mean_interband_ε2_from_800_to_2500_nm": 23}, "structure": {"cell": {"a": 4.484, "b": 5.679, "c": 13.567}, "sites": [["Pt", "4g", 0, 0.2532, 0], ["Pt", "8l", 0, 0.2478, 0.3406], ["Zn", "2b", 0, 0.5, 0.5], ["Zn", "4i", 0, 0, 0.1703], ["Zn", "4j", 0.5, 0, 0.3237], ["Ge", "2c", 0.5, 0.5, 0]], "relaxed_in": "r²SCAN", "starting_structure": "a calculated one from the Alexandria database"}, "ground_state": {"method": "r²SCAN", "program": "dft", "energy_above_hull_meV_per_atom": 89, "magnetic_order": "none"}, "notes_on_the_results": {"notes": ["The free electrons' plasma energy is 6.75 eV (7.6 along a, 5.3 along b and 7.0 along c). The plasmon is given for light polarised along a, where the crystal conducts best. That polarisation's ε₁ first rises through zero at 4.08 eV, but with an ε₂ of 7.3 that is too damped to count as a plasmon. The lowest zero that is sharp, or has little loss, is the plasmon at 18.45 eV.", "For light polarised along a, the ε₂ of the transitions between bands is already over 1 at 0.3 eV, the lowest energy that is looked at, so no onset is given. A clear window, in which it stays under 1 just above the plasmon, is looked for only where the plasmon lies under 5 eV.", "At 633 nm, by axis, ε is −11 + 8.8i along a, 1.6 + 14i along b and −11 + 9.1i along c. Depending on the polarisation, it reflects 71% along a, 45% along b and 71% along c, a contrast of 25 points by the unrounded values.", "The absorption of a small sphere of it in water has no strong, clear peak between 0.5 and 5 eV, but rises to 50 μm² per μm³ by 5 eV. The sphere's plasmon needs ε₁ near −3.5 and a small ε₂.", "From 1.69 eV to 4.53 eV, ε₁ is negative for one polarisation and positive for another, and that is the widest of several such stretches. But to count as hyperbolic it has to be larger in size than ε₂ in both, and no such range is 0.05 eV wide. Within that stretch it comes nearest at 2.80 eV, where ε is −1.3 + 8.8i along a, 3.2 + 12i along b and −2.8 + 8.8i along c."]}, "run_times": {"this_property": ["r²SCAN single point with independent-particle optics (12 atoms, 432 k-points, 178 bands, k·p interpolation between the k-points): 2.6 min on 4 vCPUs (AMD EPYC)."]}}